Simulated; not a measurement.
{"what": "Modifying a surface, as before an etch: O replaced by 2 Cl, on bare NiO(100)", "coverage": "4 exchanges in the cell, which is 2.9 per nm², or 1/4 for each (1×1) cell of the unreconstructed face", "series": "The coverage changes, through 1, 4 and 8 in the cell.", "method": "Plane-wave PAW DFT in our DFT code, with a smooth cutoff centred on 570 eV, a Γ-centred 2×2 mesh, a dipole correction, and Gaussian smearing of 0.02 eV, extrapolated to zero. Slabs and gases were relaxed in r²SCAN+rVV10. RPBE, rev-vdW-DF2 and HSE06 are single points on the r²SCAN+rVV10 structures and lattice, and of those only rev-vdW-DF2 has dispersion. The cell keeps the untreated lattice, so a modified layer can be strained. Energies have no zero-point, thermal or spin–orbit terms, and none is a barrier. Each slab's energy had a search for lower electronic states, spin-polarised ones included (a lighter one in HSE06). Each gas is the lowest of a few shapes, in each functional's own lowest spin, which needn't be the measured ground state.", "starting_surface": "Ni₄₈O₄₈, over 137.8 Å². The slab was cut from the bulk crystal, with 3 planes, of which the lowest is held. Its (111) planes of Ni have opposed moments, and the lattice is cubic, at that state's relaxed volume. Its back is bare and relaxed. No Hubbard U is applied to Ni.", "search": "Basin hopping with short anneals, on the learned potentials PET-MAD-XS and PET-MAD-S (1.6), which have no spin, tried 16,146 structures, with the added atoms on the surface, in its bonds and beneath it. Those potentials can distort this magnet or its layer, so another learned potential relaxed and ranked their lowest again, beside 100 fresh starts. From the lowest, 200 more were tried on that potential. The surface's own atoms could move, but none was added or lost beyond the exchange, which fixes only the net composition. A structure didn't count if a molecule had come off, if two like added atoms had bonded, if one lay among the held atoms, or if it stood over 6 Å above the starting top. DFT calculated 14 of them and relaxed 9, with PET-MAD-S choosing the optimiser's steps. DFT began each in the starting surface's magnetic order, and only the lowest few had a search for others, which tries some collinear ones. The lowest in this cell needn't be the real surface's form, nor one that it can reach.", "known_errors": "This surface's values haven't been checked against measurements. On elemental metals, r²SCAN+rVV10 overbound 14 measured adatoms by a mean 12% of their bonds (0.41 eV), and RPBE erred by 5%. Against nine measured enthalpies of reactions among main-group gases, the bare electronic energies were off by a mean 2% (0.16 eV) in r²SCAN+rVV10, 8% in RPBE, 5% in rev-vdW-DF2 and 2% in HSE06. Against four of tungsten's fluorides, which also lack spin–orbit coupling, r²SCAN+rVV10 overbound by a mean 7% (0.9 eV). Removal energies haven't been checked against measurements, and aren't etch rates. They can jump by several eV between coverages, with how well the hole heals. Of about 1,600 whose remaining atoms another calculation also reached, a fifth were over 10% lower with the rest in its lowest known form. RPBE's removal energies can be far below the others'. In one test each on Si, TiN and HfO₂, relaxing the slabs in RPBE at its own volume raised them by 1, 5 and 19% (up to 0.65 eV), which closed under a fifth of that difference. A second search, twice as hard and from another seed, ended over 0.05 eV a cell above or below the first in 3 of 78 plain overlayers, and in 33 of 76 rebuilt layers. Those 33 differed by a median 3% of the mean reaction energy (0.04 eV), and four by over 10%. On the same structures and one k-point, VASP differed from our DFT code by a mean 0.7% in both 173 reaction energies (0.01 eV) and 100 removal energies (0.03 eV). Lower structures can still have been missed. A rebuilt layer's shift of levels depends on the structure that its search ended in, which all the methods share. In 76 such layers a second search moved it by a mean 22% (0.24 eV) in r²SCAN+rVV10, and by up to 2 eV, with a change of sign. It moved 78 plain overlayers' shifts by a mean 4%, and seven of those by 0.05 to 0.5 eV.", "lowest_structure_in_r²SCAN+rVV10": "Back bonds broken in the cell, besides those of the atoms that were exchanged: 3. Added atoms that lie beneath a neighbour: 2. Atoms other than H, N, O, S and halogens that lie over 1.2 Å from the starting places that they best match: 1 Ni (up to 2.0 Å; 1 lifted by over 1.5 Å, and at most 1.6).", "reaction_energies_eV (negative is downhill)": [{"reaction": "O(surface) + 2 HCl(g) → 2 Cl(surface) + H₂O(g)", "mean_from_the_starting_surface": {"r²SCAN+rVV10": -1.52, "RPBE": -1.16, "rev-vdW-DF2": -1.66, "HSE06": -1.17}, "methods_on_its_sign": "they agree", "mean_from_1_to_4_in_the_cell": {"r²SCAN+rVV10": -1.59, "RPBE": -1.24, "rev-vdW-DF2": -1.72, "HSE06": -1.26}}, {"reaction": "O(surface) + Cl₂(g) → 2 Cl(surface) + 1/2 O₂(g)", "mean_from_the_starting_surface": {"r²SCAN+rVV10": -0.95, "RPBE": -0.61, "rev-vdW-DF2": -0.96, "HSE06": -0.51}, "methods_on_its_sign": "they agree"}], "taking_off_an_atom": {"about": "The energy to take one atom of the surface into the gas, alone or with ligands from within 5 Å. A learned potential ranked up to 12 unlike atoms that have enough within that reach, mostly with only their own and the nearest others, and DFT relaxed what the easiest of those left behind. That had no further search, so each value is an upper bound on its reaction's energy in this cell. A lone atom was taken from a modified site. Bonds and moves are net changes, since a like atom can drop into the hole. Only these products were tried.", "from_this_surface": [{"leaves_as": "NiCl₂(g)", "its_unpaired_electrons_in_r²SCAN+rVV10": 2, "energy_eV": {"r²SCAN+rVV10": 2.53, "RPBE": 0.7, "rev-vdW-DF2": 2.02, "HSE06": 1.55}, "methods_on_the_sign": "they agree", "bonds_cut": {"Ni–O": 1, "Ni–Cl": 4}, "its_ligands": "It had 2 of its 2 ligands already.", "atoms_tried": 12, "largest_move_of_the_rest_Å": 0.22, "doubts": ["Some of these results are doubtful; see the notes after them."], "notes_on_the_results": {"doubts": ["In RPBE the program warned of: unconfirmed state."]}}]}, "the_modified_layer": {"about": "All in r²SCAN+rVV10, as means over each group. For the surface's own atoms, two numbers are the values before and after the modification. Bonds are judged by distance. A back bond joins two of the starting surface's atoms, other than H and terminal groups, and counts as broken once it's 25% longer or another atom has gone into it. ICOHP (more negative for a stronger covalent bond, and not a bond energy) and the bond order ICOBI come from our DFT code's own, still provisional projection, and compare only between bonds of the same elements. Bader's charges are left out where their basins are in doubt. Löwdin's depend on the projection, and show only trends.", "added_atoms": [{"atoms": "4 Cl, bonded to 2 Ni", "height_over_those_Å": 1.73, "Bader_charge_e": -0.58, "Löwdin_charge_e": -0.49, "Cl–Ni": {"length_Å": 2.308, "range_Å": [2.23, 2.37], "ICOHP_eV": -1.99, "ICOBI": 0.35}}, {"atoms": "2 Cl, bonded to 5 Ni, with at least one of those over 0.6 Å above it", "height_over_those_Å": 0.34, "Bader_charge_e": -0.64, "Löwdin_charge_e": -0.47, "Cl–Ni": {"length_Å": 2.516, "range_Å": [2.4, 2.63], "ICOHP_eV": -1.07, "ICOBI": 0.15}}, {"atoms": "1 Cl, bonded to 4 Ni", "height_over_those_Å": 1.02, "Bader_charge_e": -0.61, "Löwdin_charge_e": -0.42, "Cl–Ni": {"length_Å": 2.413, "range_Å": [2.38, 2.43], "ICOHP_eV": -1.37, "ICOBI": 0.2}}, {"atoms": "1 Cl, bonded to 3 Ni", "height_over_those_Å": 1.24, "Bader_charge_e": -0.62, "Löwdin_charge_e": -0.52, "Cl–Ni": {"length_Å": 2.509, "range_Å": [2.28, 2.68], "ICOHP_eV": -1.35, "ICOBI": 0.22}}], "lowest_and_highest_added_atom_over_the_starting_top_Å": [0.45, 2.47], "mean_distance_to_the_nearest_like_added_atom_Å": {"Cl": 3.38}, "the_surface's_atoms": [{"atoms": "9 Ni, bonded to 1 Cl of the added atoms", "rise_Å": 0.03, "Bader_charge_e": [1.24, 1.22], "change_of_Löwdin_charge_e": -0.02, "size_of_the_Hirshfeld_moment_μB": [1.59, 1.57], "back_bonds_an_atom": {"before": 5.2, "kept": 4.4, "lost_in_the_exchange": 0.8}, "kept_back_bonds": {"to": "O", "length_Å": [2.069, 2.058], "ICOHP_eV": [-1.75, -1.8], "ICOBI": [0.256, 0.263]}}, {"atoms": "3 Ni, bonded to 2 Cl of the added atoms", "rise_Å": 0.09, "Bader_charge_e": [1.24, 1.2], "change_of_Löwdin_charge_e": -0.06, "size_of_the_Hirshfeld_moment_μB": [1.6, 1.54], "back_bonds_an_atom": {"before": 5.0, "kept": 3.7, "lost_in_the_exchange": 1.3}, "kept_back_bonds": {"to": "O", "length_Å": [2.066, 2.058], "ICOHP_eV": [-1.76, -1.78], "ICOBI": [0.265, 0.256]}}, {"atoms": "2 Ni, bonded to 3 Cl of the added atoms", "rise_Å": 0.96, "Bader_charge_e": [1.24, 1.15], "change_of_Löwdin_charge_e": -0.08, "size_of_the_Hirshfeld_moment_μB": [1.6, 1.57], "back_bonds_an_atom": {"before": 5.0, "kept": 2.0, "broken": 1.0, "lost_in_the_exchange": 2.0}, "kept_back_bonds": {"to": "O", "length_Å": [2.077, 2.015], "ICOHP_eV": [-1.79, -1.93], "ICOBI": [0.26, 0.318]}}, {"atoms": "1 lifted Ni, bonded to 4 Cl of the added atoms", "rise_Å": 1.62, "Bader_charge_e": [1.24, 1.1], "change_of_Löwdin_charge_e": -0.12, "size_of_the_Hirshfeld_moment_μB": [1.6, 1.55], "back_bonds_an_atom": {"before": 5.0, "kept": 1.0, "broken": 1.0, "lost_in_the_exchange": 3.0}, "kept_back_bonds": {"to": "O", "length_Å": [2.072, 1.942], "ICOHP_eV": [-1.8, -2.09], "ICOBI": [0.263, 0.362]}}], "broken_back_bonds_in_the_cell": 3, "the_cell's_net_and_summed_absolute_moments_μB": {"before": [-0.0, 77.9], "after": [0.0, 78.3]}}, "levels_eV": {"about": "The edges are the highest filled and lowest empty levels on the mesh, from the vacuum over the top face. The whole slab's are often states of its untreated back. They are a thin slab's, which may be surface states, and aren't the bulk's ionisation energy or electron affinity.", "edges": {"r²SCAN+rVV10": {"before": {"whole_slab": [-4.8, -2.91]}, "after": {"whole_slab": [-6.26, -5.46]}}, "HSE06": {"before": {"whole_slab": [-5.6, -2.01]}, "after": {"whole_slab": [-7.28, -4.44]}}}, "rise_of_the_vacuum_level_over_the_held_atoms'_potential": {"r²SCAN+rVV10": 1.59, "RPBE": 1.54, "rev-vdW-DF2": 1.38, "HSE06": 1.72}}, "other_structures": {"others_that_r²SCAN+rVV10_relaxed_to_within_0.01_to_0.2_eV_a_cell": 1, "some_with_other_sites_or_bonds (which needn't be the next lowest)": [{"r²SCAN+rVV10_energy_above_this_one_eV_a_cell": 1.59, "added_atoms": "4 Cl bonded to 2 Ni; 4 Cl bonded to 4 Ni. Broken bonds of the surface's own: 0."}]}, "structure": {"about": "Relaxed in r²SCAN+rVV10, in Cartesian Å, and without its 32 deepest atoms.", "cell": [[11.737, 0.0, 0.0], [0.0, 11.737, 0.0], [0.0, 0.0, 24.0]], "added": ["Cl 0.06 2.62 8.59", "Cl 2.58 0.10 8.58", "Cl 3.01 8.24 8.47", "Cl 8.23 3.03 8.47", "Cl 4.87 4.93 7.98", "Cl 7.33 7.35 7.15", "Cl 4.41 1.86 6.58", "Cl 1.85 4.40 6.57"], "others": ["Ni 2.05 2.10 7.72", "Ni 3.01 6.46 7.07", "Ni 6.47 3.00 7.05", "Ni 11.60 2.81 6.24", "Ni 2.80 11.62 6.23", "Ni 8.86 2.90 6.19", "Ni 2.90 8.86 6.19", "Ni 8.88 5.76 6.15", "Ni 5.75 8.89 6.14", "Ni 8.85 8.86 6.13", "Ni 5.91 11.72 6.11", "O 10.25 7.32 6.11", "O 7.34 1.41 6.11", "O 1.41 7.32 6.11", "O 7.31 10.25 6.10", "Ni 11.73 8.78 6.10", "Ni 11.70 5.92 6.10", "Ni 8.78 11.73 6.10", "Ni 11.67 11.67 6.10", "Ni 5.80 5.82 6.10", "O 1.32 1.34 6.09", "O 10.24 10.24 6.09", "O 4.40 10.34 6.08", "O 10.32 4.41 6.07", "O 10.21 1.39 6.05", "O 1.39 10.22 6.05", "O 7.33 4.46 6.04", "O 4.45 7.35 6.04", "O 2.94 0.03 4.11", "O 0.02 2.95 4.11", "O 8.77 5.90 4.10", "O 8.76 8.76 4.09", "O 5.89 8.77 4.09", "O 5.87 5.87 4.09", "Ni 1.49 1.49 4.09", "Ni 1.51 7.30 4.08", "O 5.84 0.04 4.08", "Ni 7.30 1.51 4.08", "O 0.03 5.84 4.08", "O 2.93 8.81 4.07", "O 8.81 2.93 4.07", "Ni 7.31 4.35 4.06", "Ni 1.53 4.38 4.06", "Ni 4.38 1.53 4.06", "Ni 10.27 7.32 4.06", "Ni 4.38 10.29 4.06", "Ni 4.34 7.31 4.06", "Ni 7.32 10.27 4.05", "O 11.72 8.77 4.05", "O 8.78 11.72 4.05", "Ni 10.28 4.38 4.05", "O 11.72 11.73 4.04", "Ni 10.26 1.46 4.04", "Ni 10.27 10.26 4.04", "Ni 1.46 10.26 4.04", "Ni 7.32 7.32 4.01", "Ni 4.36 4.38 4.01", "O 2.96 5.81 3.99", "O 5.80 2.96 3.99", "O 2.95 2.95 3.98"]}, "run_times": ["r²SCAN+rVV10 relaxation of the starting surface in our DFT code, with other functionals' single points (96 atoms): 2,767 s on 16 vCPUs (AMD EPYC).", "r²SCAN+rVV10 relaxations of a gas in our DFT code, with other functionals' single points, 5 runs (2 to 3 atoms): 93 to 1,291 s each on 8 vCPUs (AMD EPYC).", "r²SCAN+rVV10 relaxations with the treatment undone, in our DFT code (96 atoms): 1,412 s on 16 vCPUs (AMD EPYC).", "HSE06 single points in our DFT code, from r²SCAN+rVV10's states (96 atoms): 65 s on one H100.", "basin hopping on the learned potentials PET-MAD-XS and PET-MAD-S (1.6), 2 runs (100 atoms): 1,226 to 1,976 s each on 16 vCPUs (AMD EPYC, Intel Xeon).", "random changes to structures, with no calculation, 2 runs: 6 s each on 4 vCPUs (AMD EPYC).", "relaxations with a learned potential, and not DFT, 3 runs (97 to 100 atoms): 2 to 23 s each on one shared H100.", "r²SCAN+rVV10 relaxations of a coverage's candidates in our DFT code, with other functionals' single points (100 atoms): 17,119 s on 16 vCPUs (AMD EPYC).", "r²SCAN+rVV10 relaxations of the surfaces that products leave behind, in our DFT code, with other functionals' single points (97 atoms): 6,452 s on 16 vCPUs (AMD EPYC).", "HSE06 single points in our DFT code, from r²SCAN+rVV10's states (100 atoms): 153 s on one H200."]}